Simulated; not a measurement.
{"formula": "Sc3Cu4Sn2", "space_group": "P-62m", "property": "plasma frequency and Fermi velocity", "method": {"name": "r²SCAN", "program": "The DFT code and BoltzTraP2 26.3.1", "known_error": "In our tests on 28 metals, its plasma frequencies missed the measured ones by 13% in the median and were mostly too high, most of all in the magnets Fe and FeSn, at 1.7 and 2.6 times the measured."}, "notes": ["BoltzTraP2 interpolated the bands from 288 irreducible k-points. The sums over the Fermi surface are at 300 K, without spin–orbit coupling. The plasma frequency is Drude's, unscreened. All electrons are taken to have one mean free path λ, which isn't calculated. Correlations that make electrons heavier are left out."], "structure": {"cell": {"a": 6.666, "c": 4.164}, "sites": [["Sc", "3f", 0.394, 0, 0], ["Cu", "1a", 0, 0, 0], ["Cu", "3g", 0.7789, 0, 0.5], ["Sn", "2d", "1/3", "2/3", 0.5]], "relaxed_in": "r²SCAN", "starting_structure": "a calculated one from the Open Quantum Materials Database"}, "values": {"plasma_frequency_eV": 3.84, "rms_fermi_velocity_1e5_m_per_s": 4.11, "resistivity_times_mean_free_path_1e-16_ohm_m2": 14.2, "lowest_plasma_frequency_eV": 3.49, "highest_plasma_frequency_eV": 4.45, "resistivity_times_mean_free_path_along_best_axis_1e-16_ohm_m2": 10.5, "resistivity_times_mean_free_path_along_worst_axis_1e-16_ohm_m2": 17.1}, "ground_state": {"method": "r²SCAN", "program": "dft", "energy_above_hull_meV_per_atom": 101, "magnetic_order": "none"}, "notes_on_the_results": {"notes": ["The plasma frequency is 3.49 eV in the ab plane and 4.45 along c, with a root mean square of 3.84. On their own k-mesh, these sums have 0.59 states per eV and atom at the Fermi level.", "The resistivity times λ is 17.1 × 10⁻¹⁶ Ω m² in the ab plane and 10.5 along c, with a harmonic mean of 14.2."]}, "run_times": {"this_property": ["r²SCAN single point with band energies, 2 runs (9 atoms, 360 k-points): 35 s (bands at 48 k-points) and 54 s (bands at 126 k-points) on 4 vCPUs (Intel Xeon).", "r²SCAN single point with band energies, 3 runs (9 atoms, 360 k-points): from 12 s (bands at 288 k-points) to 22 s (bands at 320 k-points) on 16 vCPUs, summing to 47 s.", "BoltzTraP2, band interpolation and Boltzmann transport, 3 runs (9 atoms): from 4 s (4 bands, 48 irreducible k-points) to 6 s (4 bands, 288 irreducible k-points) on 4 vCPUs (AMD EPYC), summing to 16 s.", "Together these used 20 vCPU-minutes."]}}